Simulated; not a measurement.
{"formula": "ZnInF4", "space_group": "P1", "property": "electric field gradients and quadrupole couplings", "method": {"name": "r²SCAN", "program": "dft", "known_error": "In our tests on 74 crystals, 83 quadrupole couplings of various elements lay typically 10% from the measured ones, and within 25% four times in five, though small ones can be far off."}, "notes": ["The gradients are for atoms at rest. Vzz is the tensor's principal value of largest size. A coupling is the size of eQVzz/h, for the isotope's tabulated quadrupole moment Q (Stone, IAEA, INDC(NDS)-0833, 2021). A site's number counts its element's sites in the structure's order.", "Spin–orbit coupling is left out, which can move the gradients at and beside In. In our tests it moved some heavy elements' by next to nothing, and Bi's in Bi₂Se₃ by over half.", "The remaining notes are on the crystal's structure and ground state.", "The gap of a halide in r²SCAN is typically 25 to 35% too narrow, by our tests."], "caution": "Some of these results are doubtful; see the notes after them.", "values": {"sites": {"Zn1": {"Vzz_1e21_V_per_m2": 3.91, "asymmetry": 0.38, "isotope": "67Zn", "quadrupole_coupling_size_MHz": 11.5, "highest_NQR_line_MHz": 3.37}, "Zn2": {"Vzz_1e21_V_per_m2": -7.67, "asymmetry": 0.88, "isotope": "67Zn", "quadrupole_coupling_size_MHz": 22.6, "highest_NQR_line_MHz": 6.1}, "In1": {"Vzz_1e21_V_per_m2": -16.1, "asymmetry": 0.28, "Vzz_axis": "at 59° to its shortest bond (to F)", "isotope": "115In", "quadrupole_coupling_size_MHz": 301, "highest_NQR_line_MHz": 49.9}, "In2": {"Vzz_1e21_V_per_m2": -19.6, "asymmetry": 0.4, "Vzz_axis": "at 29° to its shortest bond (to F)", "isotope": "115In", "quadrupole_coupling_size_MHz": 366, "highest_NQR_line_MHz": 60.2}, "F1": {"Vzz_1e21_V_per_m2": -2.9, "asymmetry": 0.83}, "F2": {"Vzz_1e21_V_per_m2": -7.61, "asymmetry": 0.88}, "F3": {"Vzz_1e21_V_per_m2": 8.91, "asymmetry": 0.45}, "F4": {"Vzz_1e21_V_per_m2": 9.81, "asymmetry": 0.51}, "F5": {"Vzz_1e21_V_per_m2": 12.6, "asymmetry": 0.24}, "F6": {"Vzz_1e21_V_per_m2": 8.55, "asymmetry": 0.97}, "F7": {"Vzz_1e21_V_per_m2": 11.0, "asymmetry": 0.32}, "F8": {"Vzz_1e21_V_per_m2": -7.67, "asymmetry": 0.23}}}, "structure": {"cell": {"a": 4.912, "b": 4.984, "c": 6.751, "alpha": 110.52, "beta": 101.36, "gamma": 95.63}, "sites": [["Zn", "1a", 0, 0, 0], ["Zn", "1a", 0.4452, 0.4657, 0.9308], ["In", "1a", 0.2564, 0.7707, 0.4523], ["In", "1a", 0.7116, 0.1981, 0.5235], ["F", "1a", 0.087, 0.0814, 0.7273], ["F", "1a", 0.2542, 0.3908, 0.1688], ["F", "1a", 0.3207, 0.4876, 0.6249], ["F", "1a", 0.3525, 0.8372, 0.0688], ["F", "1a", 0.6556, 0.1571, 0.9277], ["F", "1a", 0.8235, 0.5838, 0.8335], ["F", "1a", 0.8379, 0.5246, 0.4128], ["F", "1a", 0.9407, 0.9585, 0.2827]], "relaxed_in": "r²SCAN", "starting_structure": "a calculated one from the Alexandria database"}, "ground_state": {"method": "r²SCAN", "program": "dft", "energy_above_hull_meV_per_atom": 54, "magnetic_order": "none"}, "notes_on_the_results": {"notes": ["By Löwdin's projections, In1's p orbital along the axis of Vzz holds 0.52 electrons, and the two across it 0.30 each on average; In2's p orbital along the axis of Vzz holds 0.51 electrons, and the two across it 0.29 each on average. These counts move charge from anions to cations, so they compare only between sites with like neighbours, and to about 0.03 electron. In our tests such counts followed large changes of a gradient, but not always those of about 10%.", "Where the asymmetry is near 1, Vzz's sign and axis say little."]}, "run_times": {"this_property": ["r²SCAN single point with electric field gradients (12 atoms, 280 k-points): 10 s on 16 vCPUs (AMD EPYC).", "r²SCAN single point (12 atoms, 280 k-points): 13 s on 16 vCPUs (AMD EPYC).", "Together these used 6.1 vCPU-minutes."]}}